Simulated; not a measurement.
{"formula": "C14H10F4N2O4", "space_group": "P-1", "property": "orbital make-up of the electronic states", "method": {"name": "r²SCAN+rVV10, with Löwdin's projections of the states", "program": "our DFT code", "known_error": "In our tests on 61 crystals, our DFT code and VASP agreed within 0.05 eV on a centre and 1 point on a share nine times in ten, but another choice of orbitals often changes a share by 10 to 60% of itself, and typically moves a centre by 0.1 eV, or by 0.3 for an early metal's d and 0.7 for a metal's p."}, "notes": ["Our DFT code projects the states on free atoms' orbitals, made orthogonal by Löwdin's method, and our own script averages over energy, so counts and shares are approximate.", "A shell's centre is the mean energy of the middle 80% of its filled states, over all its element's atoms, and its marks are the means around their 10% and 90% points. Its count includes its share of the bonds, so a formally empty shell has one too.", "What a shell has below the lowest energy that is counted, as in the 2s bands of N, O and F, is left out, so its count can be short.", "Energies are from the valence-band top, and states are counted down to −12 eV. A shell may have gaps between its marks, so its centre is a mean and needn't be a level. Weight in a distant band can pull a mark far out, and the centre too.", "The shares of the highest filled and the lowest empty state are means over any states that are degenerate with them. Those within 0.3 eV can differ, since a flatter band nearby can outweigh that state.", "The rest of the states lies in shells that aren't named, such as most elements' outer s, or in no orbital, as between the atoms.", "The remaining notes are on the crystal's structure and ground state.", "In a crystal of molecules, the gap in r²SCAN+rVV10 was typically 35 to 45% narrower than by G₀W₀ in our tests."], "structure": {"cell": {"a": 7.542, "b": 8.881, "c": 11.488, "alpha": 93.74, "beta": 106.55, "gamma": 117.23}, "sites": [["C", "2i", 0.085, 0.2714, 0.0147], ["C", "2i", 0.1006, 0.2003, 0.1182], ["C", "2i", 0.206, 0.9279, 0.5869], ["C", "2i", 0.2025, 0.374, 0.8388], ["C", "2i", 0.2098, 0.2817, 0.9428], ["C", "2i", 0.2267, 0.66, 0.6233], ["C", "2i", 0.2371, 0.7806, 0.5494], ["C", "2i", 0.2411, 0.1369, 0.1553], ["C", "2i", 0.2614, 0.072, 0.2729], ["C", "2i", 0.2763, 0.5047, 0.4817], ["C", "2i", 0.2919, 0.6249, 0.4077], ["C", "2i", 0.3295, 0.6047, 0.2888], ["C", "2i", 0.3471, 0.215, 0.9779], ["C", "2i", 0.3624, 0.1439, 0.0821], ["H", "2i", 0.036, 0.8827, 0.5651], ["H", "2i", 0.2201, 0.3832, 0.6777], ["H", "2i", 0.2012, 0.6724, 0.7108], ["H", "2i", 0.2664, 1.0293, 0.5372], ["H", "2i", 0.1851, 0.5679, 0.2091], ["H", "2i", 0.2739, 0.8793, 0.3425], ["H", "2i", 0.2877, 0.3917, 0.4528], ["H", "2i", 0.2827, 0.9806, 0.6875], ["H", "2i", 0.4557, 0.7261, 0.2824], ["H", "2i", 0.3742, 0.5048, 0.282], ["O", "2i", 0.1916, 0.5062, 0.8506], ["O", "2i", 0.2115, 0.3015, 0.7384], ["O", "2i", 0.2694, 0.9278, 0.2621], ["O", "2i", 0.2683, 0.1505, 0.3665], ["N", "2i", 0.2441, 0.523, 0.5888], ["N", "2i", 0.2703, 0.7612, 0.4425], ["F", "2i", 0.0271, 0.8097, 0.8189], ["F", "2i", 0.0564, 0.6755, 0.016], ["F", "2i", 0.4725, 0.223, 0.9147], ["F", "2i", 0.5017, 0.0876, 0.1129]], "relaxed_in": "r²SCAN+rVV10", "starting_structure": "a measured one from the Crystallography Open Database"}, "values": {"filled_shells": {"C 2p": {"electrons_per_atom": 2.4, "centre_eV": -5.18, "lower_mark_eV": -9.4, "upper_mark_eV": -0.9}, "H 1s": {"electrons_per_atom": 0.6, "centre_eV": -5.23, "lower_mark_eV": -9.9, "upper_mark_eV": -2.7}, "O 2p": {"electrons_per_atom": 4.6, "centre_eV": -3.72, "lower_mark_eV": -8.0, "upper_mark_eV": -0.8}, "N 2p": {"electrons_per_atom": 3.4, "centre_eV": -4.11, "lower_mark_eV": -9.0, "upper_mark_eV": -1.1}, "F 2p": {"electrons_per_atom": 5.2, "centre_eV": -5.82, "lower_mark_eV": -9.1, "upper_mark_eV": -3.0}}, "shares_within_0.3_eV_of_the_valence_band_top_percent": {"C 2p": 71, "F 2p": 26, "O 2p": 2, "the rest": 1}, "shares_within_0.3_eV_of_the_conduction_band_bottom_percent": {"C 2p": 49, "N 2p": 37, "O 2p": 6, "H 1s": 2, "F 2p": 1, "the rest": 4}, "shares_of_the_highest_filled_state_percent": {"C 2p": 71, "F 2p": 25, "O 2p": 2, "the rest": 1}, "shares_of_the_lowest_empty_state_percent": {"N 2p": 46, "C 2p": 42, "O 2p": 4, "H 1s": 2, "the rest": 5}}, "ground_state": {"method": "r²SCAN+rVV10", "program": "our DFT code", "energy_above_hull_meV_per_atom": 303, "magnetic_order": "none"}, "notes_on_the_results": {"notes": ["The remaining notes are on the crystal's structure and ground state.", "Its volume ends 10% smaller than in the measured structure from which it began. The calculation leaves out thermal and zero-point expansion."]}, "run_times": {"this_property": ["Our DFT code, r²SCAN+rVV10 single point with density of states (68 atoms, 48 k-points, 384-point k-mesh for the density of states): 6.3 min on 16 vCPUs (Intel Xeon)."]}}